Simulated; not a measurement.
{"formula": "TiW", "space_group": "Cmmm", "property": "plasma frequency and Fermi velocity", "method": {"name": "r²SCAN", "program": "The DFT code and BoltzTraP2 26.3.1", "known_error": "In our tests on 28 metals, its plasma frequencies missed the measured ones by 13% in the median and were mostly too high, most of all in the magnets Fe and FeSn, at 1.7 and 2.6 times the measured."}, "notes": ["BoltzTraP2 interpolated the bands from 15413 irreducible k-points. The sums over the Fermi surface are at 300 K, without spin–orbit coupling. The plasma frequency is Drude's, unscreened. All electrons are taken to have one mean free path λ, which isn't calculated. Correlations that make electrons heavier are left out.", "These are the figures of the magnetic order that is given, and can change much with that order."], "caution": "The crystal's structure or ground state is in some doubt; see the notes after the results.", "values": {"plasma_frequency_eV": 3.68, "rms_fermi_velocity_1e5_m_per_s": 2.81, "resistivity_times_mean_free_path_1e-16_ohm_m2": 11.6, "lowest_plasma_frequency_eV": 3.53, "highest_plasma_frequency_eV": 3.93, "resistivity_times_mean_free_path_along_best_axis_1e-16_ohm_m2": 10.7, "resistivity_times_mean_free_path_along_worst_axis_1e-16_ohm_m2": 12.4}, "structure": {"cell": {"a": 4.454, "b": 15.877, "c": 4.537}, "sites": [["Ti", "2a", 0, 0, 0], ["Ti", "4i", 0, 0.1981, 0], ["Ti", "4j", 0, 0.0975, 0.5], ["W", "2c", 0.5, 0, 0.5], ["W", "4i", 0, 0.3987, 0], ["W", "4j", 0, 0.2981, 0.5]], "relaxed_in": "r²SCAN", "starting_structure": "a calculated one from the Open Quantum Materials Database"}, "ground_state": {"method": "r²SCAN", "program": "dft", "energy_above_hull_meV_per_atom": 44, "magnetic_order": "antiferromagnetic"}, "notes_on_the_results": {"notes": ["The plasma frequency is 3.93 eV along a, 3.57 along c and 3.53 along b, with a root mean square of 3.68.", "The resistivity times λ is 10.7 × 10⁻¹⁶ Ω m² along a, 11.9 along c and 12.4 along b, with a harmonic mean of 11.6.", "The remaining notes are on the crystal's structure and ground state.", "Only some starts reach its moments, and DFT often gives such a metal moments that the real one lacks, so this one's may not be real."]}, "run_times": {"this_property": ["r²SCAN single point with band energies, 74 runs (20 atoms, 288 k-points, spin-polarised): from 56 s (bands at 64 k-points) to 2.0 min (bands at 376 k-points) on 16 vCPUs (AMD EPYC), summing to 1.9 h.", "BoltzTraP2, band interpolation and Boltzmann transport, 5 runs (20 atoms, 34 bands): from 5 s (64 irreducible k-points) to 31 s (2,024 irreducible k-points) on 4 vCPUs (Intel Xeon), summing to 57 s.", "BoltzTraP2, band interpolation and Boltzmann transport, 2 runs (20 atoms, 34 bands): 2.1 min (5,632 irreducible k-points) and 20 min (15,413 irreducible k-points) on 32 vCPUs.", "Together these used 43 vCPU-hours."]}}